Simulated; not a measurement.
{"formula": "Sr2CrSbO6", "space_group": "I4/m", "property": "refractive index and optical absorption", "method": {"name": "r²SCAN+U by independent particles, moved to HSE06's gap, without excitons, local fields, phonons or spin–orbit coupling", "program": "dft", "known_error": "We have no test on magnets, and in our tests on 54 other crystals with direct gaps over 1.2 eV, it missed the refractive index measured below the gap by 3% on average."}, "notes": ["In a magnet one shift for all transitions is crude, and those within an ion's own shell, which colour many such crystals, are missing. If p, d or f levels of Sb form a band edge, spin–orbit coupling mixes them, which can brighten a weak or forbidden transition, though not one that parity forbids, and can shrink the spread between polarisations.", "The onsets share the error of HSE06's gap. In our tests on 44 magnetic insulators of 3d metals, HSE06 missed the measured gap, mostly an edge of absorption, by 0.7 eV on average, and was usually too wide.", "The remaining notes are on the crystal's structure and ground state.", "In our tests on oxides, the gap in r²SCAN with a U missed measured ones by 0.5 eV on average, and was about as often too wide as too narrow.", "r²SCAN+U can choose the wrong magnetic order, or give one to a crystal that really has none."], "values": {"refractive_index_at_long_wavelengths": 1.97, "electronic_permittivity": 3.87, "refractive_index_at_589_nm": 2.01, "birefringence_at_long_wavelengths": 0.001, "birefringence_at_589_nm": 0.001, "abbe_number": 35, "onset_of_direct_absorption_at_1_per_μm_eV": 3.79, "onset_above_band_gap_eV": 0.3, "onset_of_direct_absorption_at_10_per_μm_eV": 5.46, "direct_absorption_at_589_nm_per_μm": 0, "efficiency_of_an_ideal_solar_cell_0.5_μm_thick_by_direct_absorption_percent": 0.5}, "structure": {"cell": {"a": 5.545, "c": 7.963}, "sites": [["Sr", "4d", 0, 0.5, 0.25], ["Cr", "2a", 0, 0, 0], ["Sb", "2b", 0, 0, 0.5], ["O", "4e", 0, 0, 0.2514], ["O", "8h", 0.2138, 0.289, 0]], "relaxed_in": "r²SCAN+U (U = 1 eV on Cr)", "starting_structure": "a calculated one from the Materials Project"}, "ground_state": {"method": "r²SCAN+U", "program": "dft", "energy_above_hull_meV_per_atom": 0, "magnetic_order": "antiferromagnetic"}, "notes_on_the_results": {"notes": ["Every transition is moved up by 1.30 eV, which makes the least direct gap 3.54 eV, as in HSE06. The band gap in HSE06 is 3.49 eV, and without phonons nothing is absorbed between the two.", "The transition across r²SCAN+U's least direct gap is forbidden or nearly so: its Kane energy 2|p|²/m is under 0.01 eV. The first transition at that point whose mean Kane energy is 1 eV or more lies 1.81 eV higher.", "Some polarisation reaches 1 per μm at 3.74 eV, and at 4.87 eV all of them do, a spread of 1.12 eV. By axis, it is first reached at 3.74 eV across c and 4.87 eV along c.", "Up to 11 eV, the mean ε₂, smoothed, has peaks of 3.3 at 6.0 eV, 4.5 at 7.6 eV and 4.3 at 10.1 eV."]}, "run_times": {"this_property": ["HSE06 single point (20 atoms, 32 k-points, spin-polarised): 37 s on 16 vCPUs (AMD EPYC).", "r²SCAN+U single point with independent-particle optics, 2 runs (20 atoms, 150 k-points, spin-polarised): 35 s (1 k-point for the optics, 58 empty bands) and 9.1 min (86 empty bands) on 16 vCPUs (AMD EPYC).", "Together these used 2.8 vCPU-hours."]}}